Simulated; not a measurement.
{"formula": "Ag2CuFeF7", "space_group": "C2/c", "property": "magnetic ordering temperature, exchange couplings and magnons", "method": {"name": "r²SCAN+U (U = 3 eV on Cu and 2.5 eV on Fe) fit to collinear orders' energies, with a classical Monte Carlo", "program": "The DFT code and UppASD 6.0.2", "known_error": "On oxides and fluorides with a U it was mostly too low, and came within a quarter of the measured ordering temperature for 7 of 9 in our first test but only 1 of 11 in a second, where it gave 0.1 to 2 times the measured one, and it was far too high for a ferromagnetic iodide."}, "notes": ["The couplings are from the energies of collinear orders, with the relaxed crystal held. 13 runs were made, in cells of up to 44 atoms. The k-meshes have 18 to 27 points.", "The Curie–Weiss temperature is much rougher than an ordering temperature, and can have the wrong sign where couplings compete.", "With a U the couplings and magnons may still be too strong. Classical spins order too low, which can hide that in the temperature.", "The remaining notes are on the crystal's structure and ground state.", "In our tests on five chlorides and bromides, the gap in r²SCAN with a U was up to 1.5 eV too narrow. We have tested no fluoride, whose gap may be several eV too narrow.", "r²SCAN+U can choose the wrong magnetic order, or give one to a crystal that really has none.", "Where Cu is beyond divalent, the gap and the moments can be false: r²SCAN with a U gave both to LaCuO₃, whose films are paramagnetic metals (Wang et al., arXiv:2504.07369, 2025).", "With a U, an order of the d orbitals can distort a crystal far more than it really does."], "values": {"neel_temperature_K": null}, "structure": {"cell": {"a": 12.622, "b": 7.488, "c": 7.543, "beta": 124.56}, "sites": [["Ag", "4a", 0, 0, 0], ["Ag", "4c", 0.25, 0.25, 0], ["Cu", "4d", 0.25, 0.25, 0.5], ["Fe", "4b", 0, 0.5, 0], ["F", "4e", 0, 0.5705, 0.25], ["F", "8f", 0.1167, 0.3083, 0.1528], ["F", "8f", 0.1411, 0.3363, 0.5957], ["F", "8f", 0.1577, 0.0316, 0.4231]], "relaxed_in": "r²SCAN+U (U = 3 eV on Cu and 2.5 eV on Fe)", "starting_structure": "a guess, made by putting other elements into another crystal's structure, and relaxing or resizing it with learned potentials"}, "ground_state": {"method": "r²SCAN+U", "program": "dft", "energy_above_hull_meV_per_atom": 7, "magnetic_order": "antiferromagnetic"}, "notes_on_the_results": {"notes": ["Without a U, this fit gave KCuF₃ five times its measured temperature, so with spins on Cu none of the figures below is given as a value.", "They are fitted to E = −Σ J e·e over pairs of unit vectors, so a positive J favours parallel spins. There are 7 couplings, out to 6.4 Å, which take in those of longer bonds. The fit misses the energies by 0.03 meV per spin, where those energies span 38 meV per spin. The spins are Cu 1.0 and Fe 5.0 μB, by the orders' net moments.", "The chief couplings in meV, each with the first atom's number of such neighbours and how their spins lie: Cu–Fe −8.9 (2 at 3.67 Å, opposed), +0.15 (2 at 3.77 Å, parallel), −0.22 (2 at 6.42 Å, parallel); Fe–Fe −19.7 (2 at 3.77 Å, opposed), −0.38 (4 at 6.41 Å, opposed); Cu–Cu −0.12 (2 at 5.20 Å, opposed), −0.03 (4 at 5.31 Å, opposed).", "All of one atom's couplings add up to: Cu +18.0, Fe +58.6 meV. In such a sum each counts as positive where it favours this order. In the model, parallel spins lie 38 meV per spin above this order, with the structure held.", "In the model this order is stable against every small turn, so no spiral, canting or other order lies lower.", "In a classical Monte Carlo (UppASD) it orders at 87 K, against 184 K in mean field. The Curie–Weiss temperature is −179 K for these classical spins.", "Magnons, by UppASD's linear spin-wave theory without anisotropy: their band is 36 meV wide, and long waves travel at 11 km/s in the fastest direction and 5.2 in the slowest.", "With the same couplings, quantum spins that all had one S would have mean-field and Curie–Weiss temperatures (S + 1)/S times as large as these classical ones. But the model's moments differ in size, and if the real spins do too, no such factor holds.", "The remaining notes are on the crystal's structure and ground state.", "The crystal's relaxation began in space group Imma with 22 atoms in the primitive cell, and didn't keep that symmetry."]}, "run_times": {"this_property": ["r²SCAN+U single point, 11 runs (spin-polarised): from 10 s (22 atoms, 3×3×3 k-mesh) to 34 s (44 atoms, 18 k-points) on 16 vCPUs (AMD EPYC), summing to 3.9 min.", "r²SCAN+U single point, 2 runs (22 atoms, 3×3×3 k-mesh, spin-polarised): 24 to 25 s each on 4 vCPUs (AMD EPYC).", "UppASD, classical Heisenberg Monte Carlo temperature scan with the model's ground state and spin waves (4 spins and 24 couplings per cell, supercells of some thousands of spins): 24 s on 16 vCPUs (AMD EPYC).", "Together these used 72 vCPU-minutes."]}}